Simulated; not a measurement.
{"defect": "a vacancy of W", "place": "in the electrode's outer plane at interface 1", "stack": "monoclinic HfO₂(010) between W(110) electrodes", "series": ["The electrode's outermost W site at interface 1, in a stack of monoclinic HfO₂(010) between W(110) electrodes, by what takes it", "A vacancy of W, in a stack of monoclinic HfO₂(010) between W(110) electrodes, by its depth"], "model": "The clean cell has 243 atoms and an area of 107 Å², with sides of 10.6 and 10.2 Å. It repeats the electrode and the oxide with no vacuum, so it's a shorted capacitor with two interfaces, whose outer planes of metal are 21.1 Å apart. The electrode is 5 atomic planes of bcc W(110). It's strained by +1.9% and −1.6% in the plane, to fit the oxide, which has r²SCAN's lattice. The oxide has its exact formula, with no further oxygen for the electrode. From interface 1 to 2, its planes of 8 cations have 8, 16, 16, 16, 16, 16, 16 and 8 O atoms before, between and after them. The learned potential PET-MAD annealed its faces from 2200 K, with springs that kept the electrode whole and the layers from mixing. r²SCAN took the lowest of 3 such stacks, tried 14 local disturbances on it (none of the last round lowered it by over 0.06 eV), and relaxed its atoms and period. It is one model, and a real interface has many structures.", "method": "Plane-wave PAW DFT, with waves that fade out about a cutoff of 510 eV and end at 561, a shifted 2×2×1 k-mesh and 0.2 eV of Gaussian smearing, extrapolated to none. The meta-GGA r²SCAN relaxed all the atoms. The screened hybrid HSE06, the meta-GGA LAK and the GGA PBEsol are single points on its structures. Each functional's last run had a search for lower electronic states, and a free spin unless a note says otherwise. A hybrid gives the oxide the widest gap of these, and is the least suited to the metal. The learned potential PET-MAD relaxed 18 starts at this site. r²SCAN relaxed 3 of the resulting forms. Before r²SCAN's lowest form was chosen, another learned potential relaxed 64 distortions of the best so far, and r²SCAN relaxed 3 of the new forms that it gave. The lattice is the clean stack's. Every formation energy includes r²SCAN's step to a 4×4×1 mesh, which is +0.06 eV. The oxide's band edges are its bulk's in the same functional, lined up by the potential at its inner atoms. The cell is neutral, so any charge on the defect comes from the electrodes, whose Fermi level sets it. Every value is for this cell's 9.4 × 10¹³ defects per cm², with no correction to a lone defect. Inside the oxide that density favours smaller charges, lowers a positive defect's levels and raises a negative one's. No value has vibrations or temperature.", "known_errors": "Against 10 measured barriers for electrons, in stacks with stoichiometric interfaces, HSE06 was 1.34 eV off on average (42% of their size), mostly too low. That failed our check, as it did no better between like cases than predicting no change. Against 8 measured barriers for electrons, in stacks with oxidised interfaces, HSE06 was 0.80 eV off on average (25% of their size), mostly too low. That failed our check, as it did no better between like cases than predicting no change. A defect's shift of the barrier had the measured sign in 9 of 9 cases in HSE06, as a median over sites, though 7 of those medians were under 0.1 eV. No formation energy or size of a shift was checked. Where this model's barriers differ from a real gate's, a defect inside the oxide can take another charge there, and its energy differs by about its charge times that. In r²SCAN, doubling the cell's area (at one k-point) lowered the formation energies of charged defects inside the oxide by 0.07 to 0.21 eV in HfO₂ (four cases, averaging 3.5% of their mean size) and by 0.4 to 0.5 eV in SiO₂ (three, 23%). It moved two in amorphous Al₂O₃ by −0.1 and +0.7 eV, the second of which had rebuilt the small cell's glass, and two at an interface by up to 0.06 eV. A harder search, from other random starts, agreed within 0.02 eV in 22 of 23 sampled cases, and lowered one O vacancy in a glass by 1.4 eV (23%). Both used only PET-MAD. Further starts from another learned potential lowered 5 of 50 cases by over 0.1 eV, by a median of 0.4 eV (19%) and up to 4.8, and the method says whether this case had those. No search annealed, so a lower form can still be missed, above all in a glass.", "notes": ["In LAK the spins of far atoms differ from the clean stack's, which adds noise to that energy."], "conventions": "A formation energy exchanges atoms with bcc W. A solid element has its r²SCAN structure and no spin, and a hybrid's energy for a metal is a doubtful zero. Edges and peaks count from the Fermi level, and the near atoms' places from the defect, with z rising through the oxide from interface 1 to 2. The barrier runs from the Fermi level to the oxide's conduction edge. The bands' shift fades towards a far electrode because the two are shorted. The barrier's shift follows that of the bands back to the nearer interface, and a positive one raises the electrode's effective work function.", "the_site_in_the_clean_stack_in_r²SCAN": [{"atom": "W73", "bonds_angstrom": ["O 2.17", "O 2.21", "W 2.70", "W 2.72", "W 2.74", "W 2.76", "W 3.01", "W 3.13", "W 3.13", "W 3.21"], "bader_charge": 0.36}], "formation_energy_eV": {"HSE06": 0.76, "LAK": 0.38, "r²SCAN": 0.67, "PBEsol": 1.02}, "electron_barrier_of_the_clean_interface_eV": {"HSE06": 1.43, "LAK": 1.17, "r²SCAN": 1.04, "PBEsol": 0.79}, "shift_of_that_barrier_eV": {"HSE06": -0.12, "LAK": -0.1, "r²SCAN": -0.08, "PBEsol": -0.07}, "agreement_of_the_functionals": {"formation_energy": "the same sign in all, with a spread of 0.64 eV, or 90% of its mean size", "shift_of_the_barrier": "the same sign in all, with a spread of 0.05 eV, or 54% of its mean size"}, "relaxed_structure": {"r²SCAN": {"bonds_angstrom": {"O79": {"Hf87": 1.98, "W74": 2.06, "W69": 2.17}, "O81": {"Hf85": 1.99, "W72": 1.99, "Hf91": 2.09}, "W72": {"O81": 1.99, "W63": 2.64, "W46": 2.66, "W67": 2.72, "W60": 2.76, "W68": 2.91, "W51": 3.09, "W55": 3.18, "W61": 3.19, "W75": 3.22}, "W47": {"W59": 2.68, "W46": 2.7, "W62": 2.75, "W32": 2.75, "W49": 2.77, "W56": 2.79, "W43": 2.81, "W74": 3.06, "W61": 3.15, "W50": 3.16, "W55": 3.19, "W44": 3.19, "W31": 3.22}, "W55": {"W68": 2.66, "W56": 2.69, "W60": 2.71, "W43": 2.75, "W38": 2.77, "W46": 2.78, "W52": 2.8, "W69": 3.13, "W72": 3.18, "W42": 3.18, "W39": 3.19, "W47": 3.19, "W58": 3.2}, "W69": {"O79": 2.17, "O78": 2.26, "W52": 2.72, "W68": 2.72, "W56": 2.72, "W70": 2.75, "W65": 2.78, "W55": 3.13, "W64": 3.13, "W53": 3.13}}, "distances_across_the_vacancy_angstrom": {"O81–W72": {"now": 1.99, "clean": 2.17}, "W72–W46": {"now": 2.66, "clean": 2.65}, "W55–W68": {"now": 2.66, "clean": 2.66}, "W69–W68": {"now": 2.72, "clean": 2.67}, "W55–W56": {"now": 2.69, "clean": 2.7}, "W47–W46": {"now": 2.7, "clean": 2.71}}, "new_bonds_between_host_atoms_angstrom": {"W69–O79": 2.17}, "broken_bonds_angstrom": {"W62–O79": 3.58}, "largest_move_of_a_host_atom_angstrom": {"within 5 Å": 1.55, "beyond": 0.11}, "near_atoms_angstrom": {"O79": [0.71, 0.95, 0.92], "O81": [-0.52, -1.8, 1.72], "W74": [0.09, 2.64, -0.08], "W55": [1.08, -1.03, -2.23], "W69": [2.61, 0.65, -0.08], "W72": [-0.5, -2.72, -0.05], "O77": [-2.31, 0.47, 1.46], "W47": [-1.38, 1.0, -2.19], "W61": [-2.98, -0.71, -0.08], "W56": [1.33, 1.65, -2.26], "W68": [2.33, -2.05, -0.12], "W46": [-1.62, -1.69, -2.23], "W62": [-2.6, 2.0, 0.06], "O76": [2.19, -1.67, 1.84], "Hf87": [1.22, 1.44, 2.77], "Hf91": [-1.85, -0.79, 2.97], "O95": [-0.17, 0.24, 3.64], "O78": [3.1, 0.92, 2.11], "Hf85": [0.8, -2.95, 2.65], "W60": [0.83, -3.73, -2.25], "W59": [-1.13, 3.66, -2.24], "W70": [2.88, 3.38, -0.07], "W52": [3.8, -0.36, -2.31], "W43": [-0.14, -0.03, -4.49], "W67": [-3.13, -3.41, -0.03], "W49": [-4.07, 0.3, -2.29], "W75": [2.01, -4.73, -0.15], "W44": [0.12, 2.66, -4.46], "W53": [4.07, 2.34, -2.28], "W58": [3.57, -3.04, -2.29], "W39": [2.58, 0.64, -4.5], "W64": [5.06, -1.3, -0.05], "W42": [-0.41, -2.71, -4.48], "W63": [-2.34, 4.74, 0.05], "W51": [-1.9, -4.41, -2.23], "W50": [-3.8, 3.03, -2.23], "W31": [-2.84, -0.7, -4.51], "W38": [2.31, -2.04, -4.49], "W65": [-5.29, 1.35, -0.21], "W32": [-2.58, 1.97, -4.47]}}}, "other_minima_without_the_electronic_search": {"r²SCAN": [{"eV_higher": 0.13}, {"eV_higher": 0.16}, {"eV_higher": 0.23}]}, "electrons": {"HSE06": {"oxide_edges_nearest_the_defect_in_the_clean_stack_eV": {"valence": -4.25, "conduction": 1.43}, "bader_charges": {"O79": -1.27, "O81": -1.33, "W72": 0.25, "W47": 0.12, "W55": 0.08, "W69": 0.51}, "their_changes_from_the_clean_stack": {"O79": 0.05, "O81": 0.04, "W72": 0.32, "W47": 0.06, "W55": 0.09, "W69": 0.25}, "spin_on_the_near_atoms_muB": 0.03, "shift_of_the_oxide's_bands_eV_by_distance_from_that_interface": {"4 Å": -0.08, "8 Å": -0.08, "11 Å": -0.05, "14 Å": -0.03, "17 Å": -0.01}}, "LAK": {"oxide_edges_nearest_the_defect_in_the_clean_stack_eV": {"valence": -3.63, "conduction": 1.17}, "bader_charges": {"O79": -1.28, "O81": -1.34, "W72": 0.24, "W47": 0.14, "W55": 0.09, "W69": 0.5}, "their_changes_from_the_clean_stack": {"O79": 0.04, "O81": 0.04, "W72": 0.34, "W47": 0.06, "W55": 0.1, "W69": 0.24}, "spin_on_the_near_atoms_muB": 0.06, "shift_of_the_oxide's_bands_eV_by_distance_from_that_interface": {"4 Å": -0.06, "8 Å": -0.06, "11 Å": -0.05, "14 Å": -0.03, "17 Å": 0.0}}, "r²SCAN": {"oxide_edges_nearest_the_defect_in_the_clean_stack_eV": {"valence": -3.54, "conduction": 1.04}, "bader_charges": {"O79": -1.24, "O81": -1.31, "W72": 0.24, "W47": 0.12, "W55": 0.07, "W69": 0.51}, "their_changes_from_the_clean_stack": {"O79": 0.04, "O81": 0.04, "W72": 0.31, "W47": 0.05, "W55": 0.08, "W69": 0.26}, "spin_on_the_near_atoms_muB": 0.01, "shift_of_the_oxide's_bands_eV_by_distance_from_that_interface": {"4 Å": -0.05, "8 Å": -0.05, "11 Å": -0.04, "14 Å": -0.02, "17 Å": 0.0}}, "PBEsol": {"oxide_edges_nearest_the_defect_in_the_clean_stack_eV": {"valence": -3.19, "conduction": 0.79}, "bader_charges": {"O79": -1.18, "O81": -1.25, "W72": 0.25, "W47": 0.1, "W55": 0.06, "W69": 0.51}, "their_changes_from_the_clean_stack": {"O79": 0.05, "O81": 0.04, "W72": 0.28, "W47": 0.04, "W55": 0.07, "W69": 0.27}, "spin_on_the_near_atoms_muB": 0.0, "shift_of_the_oxide's_bands_eV_by_distance_from_that_interface": {"4 Å": -0.03, "8 Å": -0.04, "11 Å": -0.03, "14 Å": -0.02, "17 Å": 0.0}}}, "run_times": ["search of the defect's forms with the learned potential PET-MAD (242 atoms): 330 s on 16 vCPUs (AMD EPYC).", "relaxation with r²SCAN, 7 runs (242 to 243 atoms): 144 to 1,759 s each on 16 vCPUs (AMD EPYC, AMD EPYC 9755, Intel Xeon, Intel Xeon 6975P-C, Intel Xeon Platinum 8259CL).", "single point with r²SCAN, 4 runs (242 to 243 atoms): 370 to 4,276 s each on 32 vCPUs (AMD EPYC, AMD EPYC 9755, Intel Xeon).", "relaxations with a learned potential, and not DFT (242 atoms): 11 s on one shared H100.", "single point with HSE06 (243 atoms): 525 s on one H200.", "run in the DFT code that needed a larger machine (242 atoms): 2,293 s on 60 vCPUs (AMD EPYC).", "single point with HSE06 (242 atoms): 547 s on one H100.", "single point with LAK, 2 runs (242 to 243 atoms): 4,608 to 5,029 s each on 32 vCPUs (AMD EPYC).", "single point with PBEsol, 2 runs (242 to 243 atoms): 478 to 1,399 s each on 32 vCPUs (AMD EPYC, AMD EPYC 9755)."]}